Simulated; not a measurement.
{"formula": "SrGe", "space_group": "Cmcm", "property": "electric field gradients and quadrupole couplings", "method": {"name": "r²SCAN", "program": "dft", "known_error": "In our tests on 74 crystals, 83 quadrupole couplings of various elements lay typically 10% from the measured ones, and within 25% four times in five, though small ones can be far off."}, "notes": ["The gradients are for atoms at rest. Vzz is the tensor's principal value of largest size. A coupling is the size of eQVzz/h, for the isotope's tabulated quadrupole moment Q (Stone, IAEA, INDC(NDS)-0833, 2021). A site's number counts its element's sites in the structure's order.", "The remaining notes are on the crystal's structure and ground state.", "A crystal with this formula and space group has been made, but this one began from another, predicted structure, and needn't have the same arrangement of atoms."], "caution": "Some of these results are doubtful; see the notes after them.", "values": {"sites": {"Sr1": {"Vzz_1e21_V_per_m2": 4.78, "asymmetry": 0.23, "isotope": "87Sr", "quadrupole_coupling_size_MHz": 35.3, "highest_NQR_line_MHz": 5.85}, "Sr2": {"Vzz_1e21_V_per_m2": 2.51, "asymmetry": 0.39, "isotope": "87Sr", "quadrupole_coupling_size_MHz": 18.5, "highest_NQR_line_MHz": 3.05}, "Ge": {"Vzz_1e21_V_per_m2": -10.9, "asymmetry": 0.73, "Vzz_axis": "along a", "isotope": "73Ge", "quadrupole_coupling_size_MHz": 51.5, "highest_NQR_line_MHz": 8.2}}}, "structure": {"cell": {"a": 4.819, "b": 13.966, "c": 6.86}, "sites": [["Sr", "4c", 0, 0.0447, 0.25], ["Sr", "4c", 0, 0.7748, 0.25], ["Ge", "8f", 0, 0.4079, 0.0621]], "relaxed_in": "r²SCAN", "starting_structure": "a calculated one from the Alexandria database"}, "ground_state": {"method": "r²SCAN", "program": "dft", "energy_above_hull_meV_per_atom": 18, "magnetic_order": "none"}, "notes_on_the_results": {"notes": ["By Löwdin's projections, Ge's p orbital along the axis of Vzz holds 1.17 electrons, and the two across it 0.90 each on average. These counts move charge from anions to cations, so they compare only between sites with like neighbours, and to about 0.03 electron. In our tests such counts followed large changes of a gradient, but not always those of about 10%.", "At Sr1 and Sr2, a coarser mesh of k-points may change the gradient by up to a quarter, or by 0.04 × 10²¹ V/m² where it is small.", "The remaining notes are on the crystal's structure and ground state.", "The crystal lies 18 meV per atom above another structure of this formula, a measured one (COD 2311053) in space group Cmcm too but with its atoms arranged differently."]}, "run_times": {"this_property": ["r²SCAN single point with electric field gradients, 2 runs (8 atoms): 15 s (900 k-points) and 34 s (1,728 k-points) on 16 vCPUs (Intel Xeon).", "r²SCAN single point (8 atoms, 420 k-points): 49 s on 4 vCPUs (Intel Xeon).", "Together these used 16 vCPU-minutes."]}}